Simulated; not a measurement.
{"formula": "SrZnO2", "space_group": "Pna2_1", "property": "Seebeck coefficient against doping and temperature", "of": {"carriers": "holes"}, "method": {"name": "Boltzmann equation at a constant relaxation time, on r²SCAN's bands with spin–orbit coupling", "program": "The DFT code and BoltzTraP2 26.3.1", "known_error": "In our only tests with gaps over 1 eV in r²SCAN, on three oxides and TiCoSb, whose gaps reach 2.2 eV, it fell short of all 14 measured coefficients, typically by a third."}, "notes": ["BoltzTraP2 interpolated the bands from 105 k-points that symmetry leaves distinct, and misses further points near the edges by about 2 meV.", "Each mass is that of one parabolic band with as many holes and the same conductivity or Seebeck coefficient.", "The values without an axis are for grains of all orientations side by side.", "While one sign of carrier conducts, the coefficient depends on how the relaxation time changes with energy, and not on its length. The second set of values has scattering in proportion to the density of states, which in doped crystals missed measurements by more, nearly always falling short, and sometimes had the wrong sign.", "Doping only moves the Fermi level in the static crystal's bands, which is crude at 10²¹ per cm³. Phonon drag and polarons are left out, and whether the crystal can be so doped or so heated isn't calculated.", "The remaining notes are on the crystal's structure and ground state.", "The gap of an oxide of Zn, Cd, In or tetravalent Sn in r²SCAN is often half the real one."], "caution": "Some of these results are doubtful; see the notes after them.", "structure": {"cell": {"a": 6.274, "b": 7.218, "c": 5.542}, "sites": [["Sr", "4a", 0.1265, 0.1138, 0], ["Zn", "4a", 0.0728, 0.6309, 0.013], ["O", "4a", 0.0185, 0.5996, 0.3608], ["O", "4a", 0.1132, 0.1506, 0.4434]], "relaxed_in": "r²SCAN", "starting_structure": "a calculated one from the Alexandria database"}, "values": {"net_doping_per_cm3": [1e+18, 1e+19, 1e+20, 1e+21], "seebeck_coefficient_microvolt_per_K": {"300 K": [799, 600, 402, 209], "600 K": [860, 662, 464, 266], "900 K": [887, 689, 490, 292]}, "seebeck_coefficient_with_scattering_by_density_of_states_microvolt_per_K": {"300 K": [756, 558, 362, 184], "600 K": [836, 638, 440, 244], "900 K": [871, 673, 474, 277]}, "seebeck_coefficient_by_axis_microvolt_per_K": {"a": {"300 K": [807, 608, 410, 213], "600 K": [865, 667, 468, 270], "900 K": [896, 698, 499, 301]}, "b": {"300 K": [801, 603, 405, 214], "600 K": [873, 675, 476, 279], "900 K": [899, 700, 502, 303]}, "c": {"300 K": [793, 595, 397, 204], "600 K": [851, 652, 454, 255], "900 K": [875, 676, 478, 278]}}, "conductivity_over_relaxation_time_1e18_per_ohm_m_s": {"300 K": [0.0028, 0.028, 0.28, 2.7], "600 K": [0.0024, 0.024, 0.24, 2.4], "900 K": [0.0021, 0.021, 0.21, 2.0]}, "conductivity_over_relaxation_time_by_axis_1e18_per_ohm_m_s": {"a": {"300 K": [0.0024, 0.024, 0.24, 2.4], "600 K": [0.0021, 0.021, 0.21, 2.1], "900 K": [0.0019, 0.019, 0.19, 1.9]}, "b": {"300 K": [0.0019, 0.019, 0.19, 1.8], "600 K": [0.0018, 0.018, 0.18, 1.8], "900 K": [0.0016, 0.016, 0.16, 1.6]}, "c": {"300 K": [0.0042, 0.042, 0.42, 4.0], "600 K": [0.0034, 0.034, 0.34, 3.3], "900 K": [0.0027, 0.027, 0.27, 2.7]}}, "fermi_level_below_the_valence_band_top_eV": {"300 K": [-0.18, -0.12, -0.06, 0.01], "600 K": [-0.41, -0.29, -0.17, -0.04], "900 K": [-0.65, -0.48, -0.3, -0.11]}, "conductivity_mass_in_electron_masses": {"300 K": [9.9, 10, 10, 10], "600 K": [12, 12, 12, 12], "900 K": [14, 14, 14, 14]}, "seebeck_mass_in_electron_masses": {"300 K": [11, 11, 11, 10], "600 K": [8.6, 8.6, 8.5, 8.3], "900 K": [7.0, 7.0, 7.0, 6.8]}, "highest_power_factor_over_relaxation_time_1e10_W_per_m_K2_s": {"300 K": 12, "600 K": 17, "900 K": 17}, "doping_at_that_power_factor_per_cm3": {"300 K": 1e+21, "600 K": 1e+21, "900 K": 1e+21}, "seebeck_coefficient_at_that_power_factor_microvolt_per_K": {"300 K": 209, "600 K": 266, "900 K": 292}, "gap_of_these_bands_eV": 2.5}, "ground_state": {"method": "r²SCAN", "program": "dft", "energy_above_hull_meV_per_atom": 87, "magnetic_order": "none"}, "notes_on_the_results": {"notes": ["The holes are so heavy that they may hop rather than move in bands, which the calculation assumes.", "The bands have a gap of 2.50 eV, against a gap of 2.50 eV without spin–orbit coupling.", "Within 0.3 eV of their top, the valence bands have maxima at Γ (one valley), at a point near k = (0, 0.5, 0.22) (2 valleys, in one spin–orbit branch, 0.06 eV lower), at a point near k = (0.3, 0.5, 0) (2 valleys, 0.08 eV lower), at the zone-boundary point k = (0, 0.5, 0.5) (one valley, in one spin–orbit branch, 0.08 eV lower) and further off at other points. Here k is in the reciprocal axes of the conventional cell. Valleys with a barrier of under 15 meV between them count as one. Where the coupling parts the spins, a valley that is named for a point may lie beside it.", "The highest power factor is sought among the dopings of 10¹⁷ to 10²¹ per cm³ that give the coefficient the carriers' own sign, and leave the Fermi level within 0.5 eV of the gap. At 300, 600 and 900 K it is still rising at one of those limits.", "The remaining notes are on the crystal's structure and ground state.", "The crystal lies 87 meV per atom above another structure of this formula, a measured one (COD 1540012) in space group Pnma."]}, "run_times": {"this_property": ["r²SCAN+SOC single point with band energies, 3 runs (16 atoms, 36 k-points): from 23 s (bands at 39 k-points) to 39 s (bands at 65 k-points) on 16 vCPUs (AMD EPYC), summing to 86 s.", "BoltzTraP2, band interpolation and Boltzmann transport (16 atoms, 30 bands, 105 irreducible k-points): 7 s on 4 vCPUs (Intel Xeon).", "BoltzTraP2, band interpolation and search for valleys (16 atoms, 30 bands, 105 irreducible k-points): 2 s on 4 vCPUs (Intel Xeon).", "Together these used 24 vCPU-minutes."]}}